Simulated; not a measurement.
{"formula": "Rb3KTh2Se6", "space_group": "C2/m", "property": "relaxed structure and formation energy", "method": {"name": "r²SCAN+rVV10", "program": "our DFT code"}, "notes": ["A learned potential took the relaxation's first steps, and DFT finished it. No distortion of lower symmetry was looked for, except any that an order of spins or orbitals brings, so the crystal may be unstable against one.", "The values with spin–orbit coupling rest on a further run, with no atom moved. All the others leave it out. In our tests on ThN and ThTe, the coupling raised the formation energy by 0.01 eV per atom in our DFT code, but by 0.06 and 0.03 in VASP.", "The hull is built from a list of measured and predicted phases of these elements, in the same method. Most of those were relaxed by a learned potential and then loosely by DFT, which in a few left the potential's cell as it was.", "In our tests the cohesive energies of Th to Cm missed by up to 1 eV per atom.", "A label such as Rb1 counts that element's sites, in the structure's order.", "The formation energy is relative to bcc Rb, bcc K, fcc Th and trigonal Se.", "Our list of phases has no other structure of this formula, so none was compared.", "Thorium has no stable isotope, so this crystal is radioactive.", "The gap in r²SCAN+rVV10 is typically 20 to 30% too narrow, by our tests."], "structure": {"cell": {"a": 20.25, "b": 4.405, "c": 9.495, "beta": 106.42}, "sites": [["Rb", "2a", 0, 0, 0], ["Rb", "4i", 0.3456, 0, 0.6687], ["K", "2c", 0, 0, 0.5], ["Th", "4i", 0.3353, 0, 0.1718], ["Se", "4i", 0.1733, 0, 0.6309], ["Se", "4i", 0.1791, 0, 0.0512], ["Se", "4i", 0.4765, 0, 0.2423]], "relaxed_in": "r²SCAN+rVV10", "before_relaxation": {"source": "a calculated one from the Alexandria database", "space_group": "C2/m", "cell": {"a": 20.523, "b": 4.446, "c": 9.676, "beta": 106.5}, "sites": [["Rb", "2a", 0, 0, 0], ["Rb", "4i", 0.345, 0, 0.6664], ["K", "2c", 0, 0, 0.5], ["Th", "4i", 0.3348, 0, 0.1697], ["Se", "4i", 0.1737, 0, 0.6364], ["Se", "4i", 0.1801, 0, 0.0489], ["Se", "4i", 0.4752, 0, 0.2405]]}}, "values": {"formation_energy_eV_per_atom": -1.804, "energy_above_hull_meV_per_atom": 30, "cohesive_energy_eV_per_atom": 4.5, "band_gap_eV": 2.1, "gap_is_direct": true, "least_direct_gap_eV": 2.1, "density_g_per_cm3": 5.04, "volume_Å3_per_atom": 33.86, "magnetic_order": "none", "formation_energy_with_spin_orbit_eV_per_atom": -1.804, "band_gap_with_spin_orbit_eV": 2.03, "least_direct_gap_with_spin_orbit_eV": 2.03, "dimensions_of_bonding": 3, "is_polar": false, "nearest_neighbours_Å": {"Th–Se": 2.75, "K–Se": 3.23, "Rb–Se": 3.31}, "neighbours": {"Rb1": "6 Se (4 at 3.31 and 2 at 3.52 Å) [RbSe₆ octahedron, angles 76 to 104°]", "Rb2": "6 Se at 3.41 to 3.60 Å [RbSe₆ octahedron, angles 74 to 102°]", "K": "6 Se (4 at 3.23 and 2 at 3.38 Å) [KSe₆ octahedron, angles 79 to 101°]", "Th": "6 Se at 2.75 to 3.04 Å [ThSe₆ octahedron, uneven bonds, angles 81 to 98°]", "Se1": "2 Th at 2.93 Å (98° apart), 1 K at 3.38 Å and 3 Rb (1 at 3.41 and 2 at 3.53 Å)", "Se2": "3 Th (2 at 3.01 and 1 at 3.04 Å) and 3 Rb (1 at 3.52 and 2 at 3.60 Å)", "Se3": "1 Th at 2.75 Å, 2 K at 3.23 Å and 3 Rb (2 at 3.31 and 1 at 3.46 Å)"}, "lowest_mixture_of_other_formulas": [{"formula": "Rb2ThSe3", "space_group": "C2/m", "share_of_atoms": 0.75, "formation_energy_eV_per_atom": -1.828, "structure_is_from": "Alexandria"}, {"formula": "K2ThSe3", "space_group": "C2/m", "share_of_atoms": 0.25, "formation_energy_eV_per_atom": -1.852, "structure_is_from": "Alexandria"}], "energy_above_that_mixture_meV_per_atom": 30}, "notes_on_the_results": {"notes": ["Through its 6 Se, Th shares edges with 4 Th. That count leaves out Rb and K.", "No moments survive from a start with parallel spins.", "The band gap is direct, at the zone-boundary point k = (1, 0, 0). The valence bands are as high at Γ, to within 0.01 eV. Here k is in the reciprocal axes of the conventional cell."], "on_the_method": {"known_error": "On compounds with a large volume per atom in our tests, it missed measured formation enthalpies by 0.06 eV per atom and volumes by 1.7% on average. Its competing phases and elements may have used any of our builds. Put on one zero, their energies agreed within 0.13 meV per atom in nine of ten, but about one magnetic run in fifty ended in another state."}}, "run_times": {"relaxation_and_ground_state": ["The learned potential PET-MAD, first guess at the structure, which DFT may not use (12 atoms): 17 s on 4 vCPUs (AMD EPYC).", "Our DFT code, r²SCAN+rVV10 single point, 2 runs (12 atoms): 8 s (15 k-points) and 48 s (24 k-points, spin-polarised) on 4 vCPUs (Intel Xeon).", "Our DFT code, r²SCAN+rVV10 single point (12 atoms, 96 k-points): 15 s on 16 vCPUs (Intel Xeon).", "Our DFT code, r²SCAN+rVV10 relaxation (12 atoms, 24 k-points, 6 steps): 16 s on 16 vCPUs (Intel Xeon).", "Our DFT code, r²SCAN+rVV10 single point with band energies (12 atoms, 24 k-points, bands at 64 k-points): 17 s on 16 vCPUs (Intel Xeon).", "Our DFT code, r²SCAN+rVV10 single point with band energies (12 atoms, 24 k-points, bands at 10 k-points): 24 s on 4 vCPUs (Intel Xeon).", "Our DFT code, r²SCAN+rVV10+SOC single point with band energies (12 atoms, 15 k-points, bands at 10 k-points): 14 s on 16 vCPUs (Intel Xeon).", "Together these used 23 vCPU-minutes."]}}